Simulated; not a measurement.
{"formula": "MgZrPt2", "space_group": "Fm-3m", "property": "surface energy and work function", "of": {"face": "(1 1 0)", "termination": "MgZrPt2, with MgZrPt2 at 2.30 Å beneath it as cut"}, "method": {"name": "r²SCAN on a slab", "program": "dft", "known_error": "In our r²SCAN tests, work functions were 0.2 eV too low on average and up to 0.7 (37 faces of 16 crystals), and five elements' mean surface energies within 21% of measurement; compounds' are untested."}, "notes": ["The surface stress is rough: in our test on one face of a metal, it went from 0.8 to 1.9 N/m with the mesh and the thickness.", "The cut breaks 13.3 Mg–Pt (2.82 Å), 13.3 Mg–Zr (3.26 Å), 13.3 Pt–Pt (3.26 Å) and 13.3 Zr–Pt (2.82 Å) bonds per nm², for the two new faces together.", "The slab is bare and stoichiometric. A learned potential (PET-OMat) chose its cut and starting positions, from which r²SCAN relaxed it. A reconstruction may have been missed, and no other thickness was tried.", "The values leave out spin–orbit coupling."], "values": {"surface_energy_J_per_m2": 1.38, "work_function_eV": 4.01, "tensile_surface_stress_averaged_over_directions_N_per_m": 1.9, "outer_atoms_move_out_from_slab_middle_A": {"Mg": 0.14, "Zr": -0.09, "Pt": -0.19}}, "structure": {"cell": {"a": 6.518}, "sites": [["Mg", "4a", 0, 0, 0], ["Zr", "4b", 0.5, 0.5, 0.5], ["Pt", "8c", 0.25, 0.25, 0.25]], "relaxed_in": "r²SCAN", "starting_structure": "a calculated one from the Alexandria database", "slab": {"atoms": 28, "thickness_A": 16.1, "surface_cell": {"a": 4.61, "b": 6.52, "gamma": 90.0}}}, "ground_state": {"method": "r²SCAN", "program": "dft", "energy_above_hull_meV_per_atom": 26, "magnetic_order": "none"}, "run_times": {"this_property": ["The learned potential PET-OMat, first guess at the structure, which DFT may not use (4 atoms): 9 s on 4 vCPUs (AMD EPYC).", "The learned potential PET-OMat, screening and relaxations of candidate slabs, 3 runs (at most 112 atoms): from 21 s (1 face) to 2.2 min (8 faces) on 16 vCPUs, summing to 3.0 min.", "r²SCAN relaxation in a fixed cell, 5 runs (cell with vacuum): from 23 s (20 atoms, 64 k-points, 4 steps) to 58 s (32 atoms, 40 k-points, 5 steps) on 16 vCPUs (Intel Xeon), summing to 3.4 min.", "r²SCAN single point, 5 runs: from 30 s (20 atoms, 144 k-points, cell with vacuum) to 68 s (32 atoms, 84 k-points, cell with vacuum) on 16 vCPUs (Intel Xeon), summing to 3.7 min.", "r²SCAN single point, 4 runs: from 45 s (4 atoms, 2,592 k-points) to 90 s (4 atoms, 3,132 k-points) on 4 vCPUs (Intel Xeon), summing to 4.0 min.", "Together these used 3.0 vCPU-hours.", "These runs were for 5 cuts of its faces together."]}}